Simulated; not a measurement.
{"formula": "FrSb", "space_group": "P2_12_12_1", "property": "relaxed structure and formation energy", "method": {"name": "r²SCAN+rVV10", "program": "dft", "known_error": "On compounds with a large volume per atom in our tests, it missed measured formation enthalpies by 0.06 eV per atom and volumes by 1.7% on average."}, "notes": ["A learned potential took the relaxation's first steps, and DFT finished it. No distortion of lower symmetry was looked for, except any that an order of spins or orbitals brings, so the crystal may be unstable against one.", "The values with spin–orbit coupling rest on a further run, with no atom moved. All the others leave it out.", "The hull is built from a list of measured and predicted phases of these elements, in the same method. Most of those were relaxed by a learned potential and then loosely by DFT, which in a few left the potential's cell as it was.", "A label such as Fr1 counts that element's sites, in the structure's order.", "Nearly all the compounds of Fr from which the hull is built are copies of like elements' compounds, so a missing competing phase is likelier than usual.", "Francium has no stable isotope, so this crystal is radioactive.", "Without spin–orbit coupling, a narrow gap in r²SCAN+rVV10 of a compound of Sb, Te, Hg or Tl can be too wide as well as too narrow."], "caution": "Some of these results are doubtful; see the notes after them.", "structure": {"cell": {"a": 7.416, "b": 7.763, "c": 13.451}, "sites": [["Fr", "4a", 0.098, 0.11, 0.416], ["Fr", "4a", 0.1703, 0.3225, 0.7765], ["Sb", "4a", 0.0969, 0.568, 0.5264], ["Sb", "4a", 0.1727, 0.178, 0.1139]], "relaxed_in": "r²SCAN+rVV10", "before_relaxation": {"source": "a guess, made by putting other elements into another crystal's structure, with its cell estimated from like compounds, by learned potentials and a fit to DFT's volumes", "space_group": "P2_12_12_1", "cell": {"a": 7.57, "b": 7.851, "c": 13.636}, "sites": [["Fr", "4a", 0.0926, 0.1041, 0.4165], ["Fr", "4a", 0.1746, 0.3406, 0.7833], ["Sb", "4a", 0.0896, 0.5669, 0.5311], ["Sb", "4a", 0.1762, 0.1753, 0.1146]]}}, "values": {"formation_energy_eV_per_atom": -0.557, "energy_above_hull_meV_per_atom": 0, "band_gap_eV": 0.6, "gap_is_direct": true, "least_direct_gap_eV": 0.6, "density_g_per_cm3": 5.91, "volume_Å3_per_atom": 48.4, "magnetic_order": "none", "formation_energy_with_spin_orbit_eV_per_atom": -0.565, "band_gap_with_spin_orbit_eV": 0.56, "least_direct_gap_with_spin_orbit_eV": 0.56, "dimensions_of_bonding": 3, "is_polar": false, "nearest_neighbours_Å": {"Sb–Sb": 2.86, "Fr–Sb": 3.85}, "neighbours": {"Fr1": "7 Sb at 3.85 to 4.46 Å and 8 Fr (2 at 4.13 to 4.21 and 6 at 4.86 to 5.15 Å) [1 more Sb at 4.86 Å]", "Fr2": "8 Sb (5 at 3.85 to 4.01 and 3 at 4.60 to 4.68 Å) and 8 Fr at 4.13 to 5.15 Å", "Sb1": "2 Sb at 2.86 and 2.88 Å (119° apart) and 6 Fr at 3.85 to 4.04 Å [1 more Fr at 4.46 Å]", "Sb2": "2 Sb at 2.86 and 2.88 Å (110° apart) and 8 Fr at 3.87 to 4.68 Å [1 more Fr at 4.86 Å]"}, "lowest_mixture_of_other_formulas": [{"formula": "Fr5Sb4", "space_group": "C2/m", "share_of_atoms": 0.675, "formation_energy_eV_per_atom": -0.551, "structure_is_by_analogy": true}, {"formula": "Fr5Sb8", "space_group": "P2_1/c", "share_of_atoms": 0.325, "formation_energy_eV_per_atom": -0.454, "structure_is_by_analogy": true}], "energy_above_that_mixture_meV_per_atom": -37}, "notes_on_the_results": {"notes": ["With a gap as narrow as this crystal's, r²SCAN+rVV10 can put the wrong valley lowest, as it does in Ge.", "The formation energy is relative to bcc Fr (a calculated form, as the solid has never been made) and rhombohedral Sb.", "Another structure of this formula, one built by analogy with a form of CsSb, in space group P2_1/c, lies 3 meV per atom below the crystal, which counts as a tie, and has nearly the same volume.", "The relaxed crystal is itself among the listed phases, one built by analogy with a form of CsSb.", "No moments survive from a start with parallel spins.", "The band gap is direct, at Γ."]}, "run_times": {"relaxation_and_ground_state": ["The learned potential PET-MAD, first guess at the structure, which DFT may not use (16 atoms): 9 s on 4 vCPUs (AMD EPYC).", "r²SCAN+rVV10 single point, 2 runs (16 atoms, 18 k-points): 2.5 min and 7.8 min (spin-polarised) on 4 vCPUs (Intel Xeon).", "r²SCAN+rVV10 relaxation, 2 runs (16 atoms): 2.0 min (75 k-points, 2 steps) and 6.7 min (36 k-points, 10 steps) on 16 vCPUs (Intel Xeon).", "r²SCAN+rVV10 single point with band energies, 2 runs (16 atoms, 36 k-points): 35 s (bands at 4 k-points) and 2.0 min (bands at 66 k-points) on 16 vCPUs (Intel Xeon).", "r²SCAN+rVV10+SOC single point with band energies (16 atoms, 18 k-points, bands at 13 k-points): 6.7 min on 16 vCPUs (Intel Xeon).", "Together these used 5.5 vCPU-hours."]}}